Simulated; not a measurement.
{"formula": "HfB2O5", "space_group": "P2_1/c", "property": "lattice thermal conductivity", "of": {"temperature_K": 600}, "method": {"name": "the phonons' Boltzmann equation with three-phonon, four-phonon and isotope scattering, and wave-like tunnelling between branches, on forces from r²SCAN", "program": "The DFT code, phono3py 4.13 and FourPhonon 1.3, with our own scripts for the force constants", "known_error": "In our test of r²SCAN near 300 K on 44 crystals that are bonded in three dimensions, it lay typically 13% above single crystals' measured values and 50% above polycrystals', and one in ten was off by a factor of 2."}, "notes": ["The crystal is taken as perfectly ordered, and any mixing of its elements on one kind of site, as in a solid solution, would usually lower the conductivity, and greatly if their masses differ widely.", "The conductivity is a mean over directions, for the perfect lattice as it is at 0 K, whether or not that survives to this temperature.", "The force constants were fitted to the forces in 70 randomly displaced supercells, with Born charges found by perturbation theory with r²SCAN.", "The strongest bonds set the cubic forces' share, which says little of a loosely held atom.", "The carriers' medians are weighted by the heat that each mode carries, and that of the free path needn't be the product of the other two. These medians follow whichever modes still carry the heat, so more scattering can raise them.", "Branches are counted from the lowest at each wavevector.", "The phonons' mesh has 225 wavevectors, and a listed mode's share of the heat is that of all its equivalent wavevectors together. The modes nearest Γ also stand for the longer waves that the mesh misses, so their shares, and those of the lowest frequencies, depend on the mesh.", "Tunnelling between branches is in the conductivity, and is left out of the shares of the heat and of the medians.", "The grains' walls are taken to scatter every phonon. The values by axis within one grain have the bulk crystal's tunnelling.", "Wavevectors q are in the reciprocal axes of the conventional cell.", "The values leave out spin–orbit coupling.", "The remaining notes are on the crystal's structure and ground state.", "The gap in r²SCAN is typically 20 to 30% too narrow, by our tests."], "values": {"conductivity_W_per_m_K": 6.4, "conductivity_by_axis_W_per_m_K": {"a": 6.3, "b": 6.1, "c": 6.9}, "principal_conductivities_W_per_m_K": [5.9, 6.1, 7.3], "isotopically_pure_conductivity_W_per_m_K": 6.5, "conductivity_in_100_nm_grains_W_per_m_K": 4.4, "conductivity_by_axis_within_one_100_nm_grain_W_per_m_K": {"a": 4.0, "b": 4.6, "c": 4.8}, "frequency_below_which_heat_is_carried_in_100_nm_grains_cm-1": {"50%": 93, "90%": 627}, "percent_of_heat_by_the_lowest_three_branches_in_100_nm_grains": 59, "lattice_thermal_diffusivity_mm2_per_s": 1.6, "isochoric_heat_capacity_MJ_per_m3_K": 4.01, "heat_carriers": {"median_free_path_nm": 44, "median_speed_km_per_s": 4.1, "median_lifetime_ps": 11, "percent_of_heat_capacity_that_carries_half_the_heat": 0.31}, "frequency_below_which_heat_is_carried_cm-1": {"50%": 77, "90%": 452}, "percent_of_heat_by_frequency_cm-1": {"0 to 100": 70, "100 to 200": 12, "200 to 300": 3, "300 to 400": 3, "400 to 500": 2, "500 to 600": 2, "600 to 700": 2, "700 to 800": 1, "over 800": 4}, "percent_of_heat_by_branch": {"1": 18, "2": 30, "3": 25, "4": 3, "5": 1, "6": 1, "7 to 96": 22}, "modes_that_carry_the_most_heat": [{"branch": 3, "at": "q = (1/9, 0, 0)", "equivalent_wavevectors": 2, "frequency_cm-1": 65, "speed_km_per_s": 7.5, "lifetime_ps": 29, "percent_of_heat": 7.3}, {"branch": 3, "at": "q = (0, 0, 1/5)", "equivalent_wavevectors": 2, "frequency_cm-1": 58, "speed_km_per_s": 7.1, "lifetime_ps": 25, "percent_of_heat": 4.6}, {"branch": 3, "at": "q = (0, 1/5, 0)", "equivalent_wavevectors": 2, "frequency_cm-1": 77, "speed_km_per_s": 7.2, "lifetime_ps": 14, "percent_of_heat": 3.8}, {"branch": 2, "at": "q = (0, 0, 1/5)", "equivalent_wavevectors": 2, "frequency_cm-1": 35, "speed_km_per_s": 4.6, "lifetime_ps": 47, "percent_of_heat": 3.7}, {"branch": 2, "at": "q = (1/9, 1/5, 0)", "equivalent_wavevectors": 4, "frequency_cm-1": 59, "speed_km_per_s": 4.2, "lifetime_ps": 19, "percent_of_heat": 2.7}, {"branch": 1, "at": "q = (0, 0, 1/5)", "equivalent_wavevectors": 2, "frequency_cm-1": 33, "speed_km_per_s": 4.4, "lifetime_ps": 37, "percent_of_heat": 2.6}, {"branch": 2, "at": "q = (0, 1/5, 0)", "equivalent_wavevectors": 2, "frequency_cm-1": 46, "speed_km_per_s": 4.6, "lifetime_ps": 23, "percent_of_heat": 2.6}, {"branch": 2, "at": "q = (1/9, 0, −1/5)", "equivalent_wavevectors": 2, "frequency_cm-1": 52, "speed_km_per_s": 4.1, "lifetime_ps": 40, "percent_of_heat": 2.6}], "heat_capacity_weighted_anharmonic_linewidth_percent_of_frequency": 1.9, "cubic_forces_at_classical_thermal_displacements_percent_of_harmonic": 14, "four_phonon_percent_of_heat_carrying_phonons_scattering": 5, "tunnelling_percent_of_conductivity": 14}, "structure": {"cell": {"a": 4.384, "b": 6.906, "c": 8.97, "beta": 90.72}, "sites": [["Hf", "4e", 0.0012, 0.1123, 0.1707], ["B", "4e", 0.4643, 0.0869, 0.6664], ["B", "4e", 0.4727, 0.7293, 0.5764], ["O", "4e", 0.2132, 0.5903, 0.8206], ["O", "4e", 0.2315, 0.5971, 0.532], ["O", "4e", 0.3051, 0.1551, 0.8082], ["O", "4e", 0.3294, 0.6047, 0.1503], ["O", "4e", 0.3471, 0.2217, 0.5547]], "relaxed_in": "r²SCAN", "starting_structure": "a calculated one from the Materials Project"}, "ground_state": {"method": "r²SCAN", "program": "dft", "energy_above_hull_meV_per_atom": 0, "magnetic_order": "none"}, "notes_on_the_results": {"notes": ["The direction of the lowest principal value lies 32° from a.", "The conductivity would be 4% higher without four-phonon scattering, and unchanged in the relaxation-time approximation.", "Our own correction for the longest sound waves, which phono3py's mesh samples poorly, gives 17% of the conductivity.", "Tunnelling isn't calculated again for the mean values without four-phonon scattering, with one isotope of each element and in grains, but is held at 0.93 W/(m K).", "By the fitted force constants, the lowest optical mode at Γ is 114 cm⁻¹, moving the atoms mostly along b, with 91% of its kinetic energy on Hf; and the lowest mode of the waves that double the cell, at q = (0, 0, 1/2), is 75 cm⁻¹, with 78% of its kinetic energy on Hf and 18% on O.", "A separate calculation of its harmonic spectrum, by frozen waves, found no imaginary mode at its own wavevectors."]}, "run_times": {"this_property": ["Drawing of randomly displaced supercells: 5 s on 4 vCPUs (AMD EPYC).", "r²SCAN single point, 74 runs: from 13 s (128 atoms, 4 k-points) to 42 s (160 atoms, 6 k-points) on 16 vCPUs (AMD EPYC), summing to 32 min.", "r²SCAN DFPT permittivity and Born charges with their ground state (32 atoms, 36 k-points, further k-points of its own for the field's response): 22 s on 16 vCPUs (AMD EPYC).", "phono3py and FourPhonon, phonon Boltzmann transport with three-phonon scattering and randomly sampled four-phonon processes, after a fit of force constants to given forces (32 atoms, 225 three-phonon q-points): 11 min on 16 vCPUs (Intel Xeon).", "Together these used 11 vCPU-hours."]}}